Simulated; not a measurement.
{"material": "amorphous SiO₂/largely crystalline HfO₂ with an oxide layer of V, at 3.6×10¹⁴ cations/cm²", "family": "thinner and thicker dipole layers between amorphous silica and largely crystalline hafnia", "design": {"dopant": "V", "codopant": null, "share": 50, "cations": 4}, "added_cations_1e14_per_cm2": {"V": 3.63}, "method": "Learned potentials made this structure. NEP89 quenched the two films, and PET-MAD relaxed them, and then, with every mass set to 25 u, melted the middle of the stack at 5000 K, held it at 3200 K for 4.5 ps, cooled it to 1400 K in 9 ps and then to 100 K, and relaxed it. r²SCAN at 500 eV (PAW, Γ point, dipole correction) then relaxed it for up to 12 steps, towards 0.12 eV/Å. Atoms tagged 0 stayed where the potentials put them, and those tagged 2 moved as one body. The undoped stacks' and crystalline oxides' values were calculated beforehand in the DFT code, with the same PAW files. A threshold shift is the vacuum step of a blank, which is the same stack with a layer of HfO₂, less this stack's. The blank's layer has as many cations as this one. What HSE06 adds to the blank is taken from a blank with eight. No cell was tested for whether bonds still join the silica to the hafnia.", "check_against_measurements": "At this dose the method failed its check. With La, Al and Y, mean shifts from the blank were 0.165 V off, where predicting no shift gives 0.166, though the three came out in the measured order. From the stack with no layer, which wasn't the check's zero, they were 0.05 V off. The measured values were interpolated or scaled from other doses, and the other elements and quantities are unchecked at this one. No measured shift was compared for V.", "limits": "There is no silicon channel, gate metal or fixed charge, and the layer was put at the interface by hand. The potentials have no explicit long-range electrostatics. PET-MAD's energies favour large dipoles more than r²SCAN's do, so it probably exaggerates differences between layers. The slab's free faces can set its gap. The melt's height is fixed by an assumed volume for each oxide, which the added thickness mostly repeats.", "note": "This is one small glass. Its step scatters from glass to glass by 0.6 to 1.2 V, depending on the layer, so only the mean of many is a prediction. A state's shares are as the DFT code divides it among the atoms, and another division would give other shares.", "zero_of_the_shifts": "The blank only adds HfO₂ to HfO₂, which should shift nothing, yet its vacuum step lies 0.21 ± 0.05 V from that of the stack with no layer, for an unknown cause. So the zero of these shifts is unsure by about that much, and those from the blank were mostly more negative than the measured ones. This layer's mean shift is negative from the blank and positive from the stack with no layer, so the calculation doesn't show which way it moves a threshold.", "threshold_shift_of_all_cells_V": {"mean": -0.183, "standard_error": 0.064, "cells": 127, "mean_from_the_stack_with_no_layer": 0.032}, "r2SCAN": {"vacuum_step_hafnia_less_silica_eV": -0.647, "slab_gap_eV": 1.435, "highest_filled_state_shares": {"Si": 0.0, "O": 0.96, "Hf": 0.04, "V": 0.0}, "lowest_empty_state_shares": {"Si": 0.01, "O": 0.22, "Hf": 0.02, "V": 0.76}, "threshold_shift_V": -1.045, "largest_force_left_eV_per_angstrom": 0.111, "dopants": {"V": {"effective_coordination_number": 3.43, "oxygen_bond_angstrom": 1.704, "share_of_its_oxygens_on_Si": 0.27, "share_of_its_oxygens_on_Hf": 0.67}}, "Si_O_Si_bridges": 39, "oxygens_on_one_Si": 18, "O_O_bonds": 0}, "structure_from_the_learned_potentials": {"cell_angstrom": [10.5, 10.5, 28.0], "elements": "Si Si O O O Si O Si Si O O Si O O Si O O O O O O Si O O Si Si Si Si O O O Si O O O O Si O Si O O O O O Si O O O Si O O Si O Si O O Si O O O Si O Si O O O O O Si O Si O Hf O Hf O O O O O O O O O Hf Hf Hf Hf O O O O O O O Hf Hf Hf O O O O O Hf Hf O O O O Hf O Hf O O O Hf O Hf Hf O Hf O O Hf O O O O Hf Hf Hf O Hf O O O O O Hf O Hf O O O O O O V O V V O O O O O V O", "tags": "11010011101110000100101101000010011000100000001101111100010111110011101111111111112121212122211211222122222122221212212212121221212111212111122211111111111111", "positions_angstrom": [[0.19, 3.766, 12.51], [5.74, 7.543, 9.385], [6.332, 1.3, 5.049], [3.856, 4.573, 11.555], [5.314, 8.679, 8.256], [4.929, 1.329, 5.902], [3.822, 2.114, 11.18], [7.342, 2.865, 9.848], [4.893, 0.077, 17.44], [9.841, 3.925, 6.776], [5.806, 3.389, 10.04], [8.341, 0.019, 9.837], [0.178, 2.644, 11.375], [1.359, 10.039, 5.295], [8.41, 9.022, 7.243], [3.289, 8.158, 5.476], [5.456, 6.79, 6.272], [8.034, 2.874, 11.289], [3.045, 9.826, 7.488], [9.927, 9.384, 6.814], [4.524, 6.571, 9.817], [8.284, 3.799, 7.238], [1.789, 0.914, 10.197], [9.262, 4.501, 12.926], [10.483, 0.13, 5.941], [8.635, 1.225, 15.721], [7.74, 1.018, 5.823], [6.879, 6.454, 6.967], [4.402, 2.863, 5.983], [0.426, 1.409, 6.811], [9.811, 0.693, 9.781], [3.821, 6.833, 6.255], [3.861, 0.31, 5.212], [5.718, 3.205, 12.676], [2.445, 2.824, 15.704], [8.003, 7.577, 6.638], [0.567, 2.962, 7.202], [3.082, 6.84, 7.733], [0.457, 1.816, 10.01], [7.867, 2.301, 6.81], [8.279, 9.181, 8.835], [9.19, 0.723, 5.069], [6.716, 6.516, 8.586], [3.444, 5.372, 5.628], [4.472, 10.071, 8.262], [1.948, 3.514, 6.628], [8.337, 10.152, 15.97], [4.199, 10.424, 9.796], [2.856, 9.693, 5.858], [2.929, 6.83, 12.206], [7.354, 1.262, 9.411], [3.456, 5.813, 8.879], [6.197, 8.18, 10.795], [4.009, 2.395, 15.78], [8.104, 3.951, 8.829], [0.556, 2.949, 8.82], [3.469, 4.04, 6.578], [4.381, 5.772, 14.484], [7.447, 10.14, 6.605], [6.215, 9.333, 13.332], [4.838, 3.322, 11.347], [3.343, 10.353, 12.242], [2.536, 5.461, 11.408], [8.029, 7.464, 12.516], [3.98, 4.497, 8.083], [5.157, 0.792, 7.436], [2.182, 5.582, 9.841], [7.981, 9.941, 11.332], [3.24, 0.671, 10.853], [7.414, 4.981, 6.542], [7.094, 8.749, 12.02], [6.963, 7.0, 14.747], [7.825, 6.866, 18.826], [9.375, 8.089, 19.279], [7.675, 1.433, 18.885], [4.65, 5.49, 17.985], [7.311, 5.306, 17.469], [4.871, 3.685, 16.286], [9.535, 6.638, 14.637], [9.151, 0.252, 18.568], [6.006, 2.916, 19.236], [7.272, 4.713, 14.518], [2.447, 9.591, 22.943], [6.046, 7.754, 19.264], [2.445, 2.907, 21.417], [1.27, 4.51, 15.58], [5.944, 8.156, 21.423], [9.713, 9.211, 17.619], [4.195, 6.752, 20.937], [4.17, 1.579, 17.247], [9.447, 9.587, 22.947], [7.695, 9.274, 21.13], [2.444, 1.53, 22.89], [8.126, 1.65, 14.266], [6.278, 0.189, 18.206], [4.197, 0.241, 22.514], [6.832, 8.707, 15.739], [7.587, 3.18, 13.184], [2.446, 6.781, 22.892], [0.696, 9.274, 21.127], [0.698, 6.753, 20.936], [8.085, 7.967, 17.133], [0.695, 4.024, 21.124], [5.945, 2.907, 21.417], [7.696, 0.24, 22.516], [2.443, 4.339, 22.944], [7.694, 6.754, 20.936], [2.391, 7.12, 19.258], [4.194, 1.503, 20.933], [7.696, 5.49, 22.516], [0.698, 1.502, 20.931], [9.446, 2.906, 21.417], [9.701, 5.526, 18.735], [5.947, 4.335, 22.946], [5.298, 10.081, 15.891], [4.195, 5.491, 22.518], [7.697, 1.502, 20.933], [4.318, 10.21, 13.926], [0.696, 5.49, 22.515], [9.446, 6.777, 22.89], [8.876, 4.064, 17.609], [4.196, 4.025, 21.129], [2.51, 3.754, 19.305], [9.446, 8.156, 21.421], [1.227, 9.631, 17.961], [4.199, 9.277, 21.126], [9.446, 1.526, 22.886], [1.201, 4.934, 12.11], [2.447, 8.157, 21.42], [4.335, 3.625, 18.464], [0.696, 0.241, 22.513], [3.524, 8.41, 14.308], [4.168, 7.489, 18.374], [0.384, 8.694, 15.86], [5.945, 9.585, 22.951], [9.936, 4.112, 15.998], [9.446, 4.337, 22.944], [1.624, 5.216, 17.313], [5.837, 5.583, 15.965], [9.124, 2.912, 19.209], [1.241, 5.472, 19.217], [5.947, 1.525, 22.884], [7.696, 4.025, 21.127], [5.943, 6.776, 22.892], [0.815, 3.075, 13.874], [4.475, 1.638, 14.47], [3.925, 9.518, 18.093], [1.876, 9.129, 16.486], [0.605, 0.518, 13.405], [3.165, 6.808, 13.941], [1.108, 1.3, 14.662], [7.996, 2.202, 16.874], [2.757, 7.723, 16.711], [1.711, 6.16, 14.528], [5.466, 7.474, 16.627], [10.298, 1.309, 15.817], [8.311, 6.194, 13.776], [2.408, 0.109, 15.29]]}, "structure_after_r2SCAN": {"cell_angstrom": [10.5, 10.5, 28.0], "elements": "Si Si O O O Si O Si Si O O Si O O Si O O O O O O Si O O Si Si Si Si O O O Si O O O O Si O Si O O O O O Si O O O Si O O Si O Si O O Si O O O Si O Si O O O O O Si O Si O Hf O Hf O O O O O O O O O Hf Hf Hf Hf O O O O O O O Hf Hf Hf O O O O O Hf Hf O O O O Hf O Hf O O O Hf O Hf Hf O Hf O O Hf O O O O Hf Hf Hf O Hf O O O O O Hf O Hf O O O O O O V O V V O O O O O V O", "tags": "11010011101110000100101101000010011000100000001101111100010111110011101111111111112121212122211211222122222122221212212212121221212111212111122211111111111111", "positions_angstrom": [[0.287, 3.782, 12.52], [5.757, 7.553, 9.387], [6.332, 1.3, 5.049], [3.934, 4.615, 11.56], [5.314, 8.679, 8.256], [4.929, 1.329, 5.902], [3.844, 2.164, 11.164], [7.374, 2.86, 9.848], [5.104, 0.114, 17.423], [9.841, 3.925, 6.776], [5.846, 3.392, 10.037], [8.378, 0.026, 9.828], [0.248, 2.673, 11.374], [1.359, 10.039, 5.295], [8.41, 9.022, 7.243], [3.289, 8.158, 5.476], [5.456, 6.79, 6.272], [8.1, 2.875, 11.27], [3.045, 9.826, 7.488], [9.927, 9.384, 6.814], [4.539, 6.585, 9.81], [8.284, 3.799, 7.238], [1.825, 0.922, 10.222], [9.348, 4.51, 12.898], [10.483, 0.13, 5.941], [8.822, 1.268, 15.683], [7.74, 1.018, 5.823], [6.879, 6.454, 6.967], [4.402, 2.863, 5.983], [0.426, 1.409, 6.811], [9.845, 0.704, 9.774], [3.821, 6.833, 6.255], [3.861, 0.31, 5.212], [5.797, 3.225, 12.661], [2.653, 2.856, 15.646], [8.003, 7.577, 6.638], [0.567, 2.962, 7.202], [3.082, 6.84, 7.733], [0.494, 1.823, 10.02], [7.867, 2.301, 6.81], [8.279, 9.181, 8.835], [9.19, 0.723, 5.069], [6.716, 6.516, 8.586], [3.444, 5.372, 5.628], [4.472, 10.071, 8.262], [1.948, 3.514, 6.628], [8.53, 10.194, 15.917], [4.221, 10.449, 9.79], [2.856, 9.693, 5.858], [3.029, 6.862, 12.234], [7.378, 1.258, 9.406], [3.468, 5.821, 8.884], [6.244, 8.176, 10.79], [4.212, 2.431, 15.764], [8.104, 3.951, 8.829], [0.556, 2.949, 8.82], [3.469, 4.04, 6.578], [4.499, 5.841, 14.518], [7.447, 10.14, 6.605], [6.326, 9.337, 13.299], [4.89, 3.345, 11.35], [3.464, 10.412, 12.261], [2.611, 5.501, 11.435], [8.126, 7.475, 12.479], [3.98, 4.497, 8.083], [5.157, 0.792, 7.436], [2.217, 5.601, 9.872], [8.041, 9.946, 11.318], [3.287, 0.703, 10.867], [7.414, 4.981, 6.542], [7.178, 8.739, 11.995], [7.114, 7.042, 14.726], [8.091, 6.912, 18.786], [9.643, 8.129, 19.227], [7.916, 1.471, 18.853], [4.87, 5.52, 17.948], [7.526, 5.361, 17.434], [5.079, 3.718, 16.258], [9.666, 6.656, 14.578], [9.384, 0.295, 18.504], [6.275, 2.975, 19.192], [7.384, 4.748, 14.484], [2.718, 9.64, 22.902], [6.315, 7.806, 19.232], [2.716, 2.956, 21.377], [1.464, 4.539, 15.563], [6.216, 8.205, 21.382], [9.948, 9.254, 17.57], [4.467, 6.802, 20.896], [4.376, 1.616, 17.234], [9.718, 9.636, 22.907], [7.966, 9.324, 21.09], [2.716, 1.58, 22.849], [8.285, 1.706, 14.241], [6.5, 0.241, 18.166], [4.469, 0.291, 22.474], [7.032, 8.742, 15.738], [7.672, 3.205, 13.162], [2.717, 6.83, 22.852], [0.967, 9.324, 21.086], [0.97, 6.803, 20.895], [8.317, 8.006, 17.089], [0.966, 4.074, 21.084], [6.217, 2.957, 21.377], [7.968, 0.29, 22.475], [2.714, 4.389, 22.903], [7.965, 6.804, 20.896], [2.64, 7.144, 19.216], [4.466, 1.553, 20.893], [7.967, 5.54, 22.475], [0.969, 1.552, 20.891], [9.717, 2.956, 21.376], [9.939, 5.57, 18.691], [6.218, 4.385, 22.906], [5.487, 10.111, 15.874], [4.466, 5.54, 22.478], [7.968, 1.552, 20.892], [4.482, 10.244, 13.922], [0.968, 5.54, 22.474], [9.717, 6.827, 22.85], [9.084, 4.11, 17.588], [4.467, 4.074, 21.089], [2.756, 3.797, 19.272], [9.717, 8.206, 21.381], [1.452, 9.667, 17.917], [4.47, 9.326, 21.085], [9.717, 1.576, 22.845], [1.288, 4.97, 12.15], [2.718, 8.206, 21.38], [4.578, 3.653, 18.457], [0.968, 0.291, 22.473], [3.628, 8.48, 14.318], [4.432, 7.528, 18.381], [0.605, 8.713, 15.822], [6.216, 9.634, 22.911], [10.135, 4.173, 15.977], [9.718, 4.387, 22.904], [1.867, 5.242, 17.274], [6.01, 5.622, 15.974], [9.361, 2.954, 19.171], [1.48, 5.511, 19.182], [6.218, 1.574, 22.844], [7.968, 4.074, 21.087], [6.214, 6.825, 22.852], [0.954, 3.092, 13.859], [4.698, 1.664, 14.464], [4.139, 9.553, 18.083], [2.106, 9.144, 16.452], [0.788, 0.546, 13.381], [3.278, 6.868, 13.969], [1.299, 1.333, 14.634], [8.204, 2.248, 16.842], [2.997, 7.748, 16.692], [1.824, 6.234, 14.551], [5.676, 7.527, 16.637], [10.484, 1.341, 15.782], [8.421, 6.212, 13.747], [2.595, 0.169, 15.288]]}, "run_times": ["melt and quench of 2 cells with the learned potential PET-MAD, 64 runs (158 atoms): 4,164 to 5,514 s each on 4 vCPUs (AMD EPYC).", "r²SCAN relaxation, 128 runs (158 atoms): 107 to 878 s each on 16 vCPUs (AMD EPYC, Intel Xeon).", "HSE06 single point, 4 runs (158 atoms): 490 to 1,251 s each on 16 vCPUs (AMD EPYC, Intel Xeon)."]}